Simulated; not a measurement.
{"formula": "BaScNi4P4", "space_group": "P4/mmm", "property": "electric field gradients and quadrupole couplings", "method": {"name": "r²SCAN", "program": "our DFT code", "known_error": "In our tests on 74 crystals, 83 quadrupole couplings of various elements lay typically 10% from the measured ones, and within 25% four times in five, though small ones can be far off."}, "notes": ["The gradients are for atoms at rest. Vzz is the tensor's principal value of largest size. A coupling is the size of eQVzz/h, for the isotope's tabulated quadrupole moment Q (Stone, IAEA, INDC(NDS)-0833, 2021). A site's number counts its element's sites in the structure's order.", "The gradient at Ni is less sure than the known error says. In our repeats of gradients over 0.3 × 10²¹ V/m² that passed our other checks, our DFT code's and VASP's sizes differed by over a quarter at 17 of 48 sites of Ni and 12 of 44 of Ir, against 4% of all others."], "caution": "Some of these results are doubtful; see the notes after them.", "values": {"sites": {"Ba": {"Vzz_1e21_V_per_m2": -8.3, "asymmetry": 0.0, "isotope": "137Ba", "quadrupole_coupling_size_MHz": 47.3, "highest_NQR_line_MHz": 23.7}, "Sc": {"Vzz_1e21_V_per_m2": -0.89, "asymmetry": 0.0, "Vzz_axis": "along c", "isotope": "45Sc", "quadrupole_coupling_size_MHz": 4.72, "highest_NQR_line_MHz": 1.01}, "Ni": {"Vzz_1e21_V_per_m2": -1.25, "asymmetry": 0.78, "isotope": "61Ni", "quadrupole_coupling_size_MHz": 4.91, "highest_NQR_line_MHz": 2.7}, "P1": {"Vzz_1e21_V_per_m2": 3.88, "asymmetry": 0.0}, "P2": {"Vzz_1e21_V_per_m2": 0.11, "asymmetry": 0.0}}}, "structure": {"cell": {"a": 3.801, "c": 10.766}, "sites": [["Ba", "1a", 0, 0, 0], ["Sc", "1d", 0.5, 0.5, 0.5], ["Ni", "4i", 0, 0.5, 0.2909], ["P", "2g", 0, 0, 0.3968], ["P", "2h", 0.5, 0.5, 0.1805]], "relaxed_in": "r²SCAN", "starting_structure": "a calculated one, made by putting other elements into a structure from the Materials Project or the Crystallography Open Database and relaxing it with the learned potential PET-OMat"}, "ground_state": {"method": "r²SCAN", "program": "our DFT code", "energy_above_hull_meV_per_atom": 27, "magnetic_order": "none"}, "notes_on_the_results": {"notes": ["At Ba, Ni, P1 and P2, a coarser mesh of k-points may change the gradient by up to a quarter, or by 0.04 × 10²¹ V/m² where it is small."]}, "run_times": {"this_property": ["Our DFT code, r²SCAN single point with electric field gradients (10 atoms, 2,560 k-points): 17 s on 16 vCPUs (AMD EPYC).", "Our DFT code, r²SCAN single point with electric field gradients (10 atoms, 1,152 k-points): 44 s on 4 vCPUs (AMD EPYC).", "Together these used 7.5 vCPU-minutes."]}}